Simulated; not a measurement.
{"material": "amorphous SiO₂/largely crystalline HfO₂ with an oxide layer of 50% Cs and 50% Tl", "family": "dipole layers between amorphous silica and largely crystalline hafnia", "design": {"dopant": "Tl", "codopant": "Cs", "share": 50}, "added_cations_1e14_per_cm2": {"Cs": 3.63, "Tl": 3.63}, "method": "Learned potentials made this structure. NEP89 quenched the two films, and PET-MAD relaxed them, and then, with every mass set to 25 u, melted the middle of the stack at 5000 K, held it at 3200 K for 4.5 ps, cooled it to 1400 K in 9 ps and then to 100 K, and relaxed it. r²SCAN at 500 eV (PAW, Γ point, dipole correction) then relaxed it for up to 12 steps, towards 0.12 eV/Å. Atoms tagged 0 stayed where the potentials put them, and those tagged 2 moved as one body. The undoped stacks' and crystalline oxides' values were calculated beforehand in the DFT code, with the same PAW files. A threshold shift is the vacuum step of a blank, which is the same stack with a layer of HfO₂, less this stack's.", "check_against_measurements": "This method missed its check: for six elements, differences between mean shifts were 0.32 V off, where 0.25 was allowed and predicting no change gives 0.44. That supports a large change's direction, and not its size. The other quantities are unchecked. No measured shift was compared for Cs. No measured shift was compared for Tl.", "limits": "There is no silicon channel, gate metal or fixed charge, and the layer was put at the interface by hand. The potentials have no explicit long-range electrostatics. PET-MAD's energies favour large dipoles more than r²SCAN's do, so it probably exaggerates differences between layers. The slab's free faces can set its gap. The melt's height is fixed by an assumed volume for each oxide, which the added thickness mostly repeats.", "note": "This is one small glass. Its step scatters from glass to glass by 0.6 to 1.2 V, depending on the layer, so only the mean of many is a prediction. A state's shares are as the DFT code divides it among the atoms, and another division would give other shares.", "zero_of_the_shifts": "The blank only adds HfO₂ to HfO₂, which should shift nothing, yet its vacuum step lies 0.26 ± 0.05 V from that of the stack with no layer, for an unknown cause. So the zero of these shifts is unsure by about that much, and those from the blank were mostly more negative than the measured ones.", "threshold_shift_of_all_cells_V": {"mean": -1.722, "standard_error": 0.103, "cells": 122, "mean_from_the_stack_with_no_layer": -1.457}, "r2SCAN": {"vacuum_step_hafnia_less_silica_eV": -0.051, "slab_gap_eV": 3.038, "highest_filled_state_shares": {"O": 0.69, "Si": 0.0, "Hf": 0.03, "Tl": 0.26, "Cs": 0.01}, "lowest_empty_state_shares": {"O": 0.29, "Si": 0.02, "Hf": 0.02, "Tl": 0.55, "Cs": 0.12}, "threshold_shift_V": -1.178, "largest_force_left_eV_per_angstrom": 0.103, "dopants": {"Cs": {"effective_coordination_number": 3.68, "oxygen_bond_angstrom": 2.955, "share_of_its_oxygens_on_Si": 0.25, "share_of_its_oxygens_on_Hf": 0.75}, "Tl": {"effective_coordination_number": 2.89, "oxygen_bond_angstrom": 2.469, "share_of_its_oxygens_on_Si": 0.09, "share_of_its_oxygens_on_Hf": 0.91}}, "Si_O_Si_bridges": 47, "oxygens_on_one_Si": 2, "O_O_bonds": 0}, "structure_from_the_learned_potentials": {"cell_angstrom": [10.5, 10.5, 30.0], "elements": "O Si O O Si Si O O O O O Si O Si O Si O O Si O O O O Si Si O Si O Si O Si O O O Si Si O O Si O O O Si O Si O Si Si Si O O O Si Si O O O Si O O O O O O O Si O O O O O O O O O Hf Hf O O O O O O O O Hf O O O O O O O Hf O O O O O O Hf Hf O O O O Hf O Hf Hf O O O Hf Hf O O O O Hf O O O Hf O Hf O O O Hf Hf Hf O Hf O Hf O Hf Hf Hf Hf O O Hf Tl Tl Cs O Cs O O Cs O Cs Tl Tl", "tags": "100000110010011000101101101111001010101110010001001100001110001000001010212211122222122112221212211112211111122111121221112122222222221111221111111111111111", "positions_angstrom": [[8.205, 7.925, 11.685], [5.124, 1.172, 6.303], [5.323, 3.706, 8.641], [8.865, 1.651, 6.006], [7.66, 2.62, 6.525], [10.136, 1.412, 6.976], [8.045, 1.196, 12.784], [3.974, 0.347, 10.392], [8.237, 4.099, 6.273], [4.528, 6.225, 8.647], [0.279, 8.568, 12.315], [8.641, 9.618, 8.133], [7.549, 8.554, 5.282], [3.221, 1.279, 13.114], [0.089, 0.678, 12.278], [0.167, 6.698, 8.667], [8.772, 8.165, 7.431], [3.753, 8.69, 9.108], [2.926, 10.027, 9.482], [9.89, 0.076, 7.855], [9.882, 4.328, 10.236], [4.843, 0.911, 12.75], [0.75, 8.021, 7.871], [9.775, 7.455, 11.633], [1.088, 9.969, 11.905], [2.434, 0.303, 8.167], [7.265, 8.749, 10.628], [6.28, 9.783, 11.387], [2.312, 3.481, 10.975], [3.321, 4.306, 10.041], [5.025, 7.752, 8.692], [9.002, 6.321, 5.463], [6.097, 1.772, 10.386], [10.246, 2.674, 8.005], [9.331, 1.709, 12.045], [6.013, 2.256, 8.838], [2.968, 1.755, 14.572], [3.163, 4.462, 7.244], [10.26, 2.852, 9.605], [1.441, 4.546, 11.869], [8.366, 9.494, 9.711], [3.552, 1.296, 5.923], [1.809, 5.321, 6.942], [2.416, 10.326, 12.791], [9.44, 5.14, 6.491], [1.423, 5.681, 8.495], [2.34, 0.419, 6.557], [10.316, 4.552, 11.802], [8.935, 7.883, 5.823], [7.305, 10.165, 7.409], [1.588, 9.766, 10.379], [9.759, 3.245, 12.618], [4.047, 4.688, 8.636], [1.264, 8.144, 6.322], [5.156, 1.198, 7.941], [0.493, 4.634, 6.221], [6.254, 7.817, 9.769], [5.338, 0.594, 11.217], [9.278, 1.841, 10.406], [9.471, 5.82, 7.969], [0.996, 1.225, 6.152], [10.416, 8.448, 5.418], [9.822, 5.995, 12.38], [2.024, 6.709, 6.075], [6.22, 2.295, 5.813], [6.49, 9.203, 6.36], [7.465, 2.416, 8.129], [5.609, 8.139, 7.216], [10.275, 7.2, 10.128], [2.268, 9.375, 6.035], [1.304, 2.6, 10.055], [5.518, 10.246, 5.626], [4.454, 5.036, 24.668], [3.143, 8.05, 20.357], [6.939, 10.285, 22.901], [8.414, 3.285, 24.288], [7.995, 6.66, 20.794], [4.581, 9.59, 18.665], [6.268, 9.151, 16.326], [1.689, 3.282, 22.902], [4.456, 8.534, 24.665], [6.936, 3.286, 22.905], [9.661, 3.294, 22.7], [4.457, 1.535, 24.665], [4.27, 6.83, 18.276], [5.824, 5.036, 23.195], [4.414, 10.287, 22.708], [6.769, 6.943, 19.195], [5.972, 5.252, 21.096], [1.689, 6.782, 22.904], [2.014, 1.53, 24.715], [9.709, 1.537, 24.654], [5.902, 1.29, 21.102], [0.575, 5.032, 23.187], [5.67, 8.544, 21.1], [7.268, 8.536, 24.716], [2.014, 5.03, 24.717], [0.644, 1.875, 21.126], [0.696, 4.85, 21.075], [1.286, 7.258, 18.524], [1.146, 1.145, 19.341], [0.578, 8.531, 23.185], [4.41, 6.787, 22.71], [3.175, 5.375, 20.508], [3.053, 8.89, 16.203], [9.674, 6.629, 19.689], [4.588, 10.307, 20.534], [7.171, 3.426, 18.444], [10.149, 8.653, 19.218], [0.579, 1.531, 23.184], [7.269, 1.534, 24.715], [3.004, 0.998, 20.422], [8.762, 8.595, 17.763], [8.069, 0.095, 20.82], [9.862, 3.373, 20.493], [2.014, 8.533, 24.716], [10.191, 2.584, 18.679], [6.938, 6.785, 22.906], [1.691, 10.283, 22.899], [2.981, 8.39, 18.058], [4.748, 3.247, 19.714], [9.768, 0.11, 19.703], [9.707, 5.038, 24.661], [6.657, 3.335, 20.31], [9.709, 8.534, 24.656], [8.415, 6.783, 24.289], [4.409, 3.29, 22.71], [9.662, 6.786, 22.7], [7.267, 5.035, 24.718], [3.16, 3.281, 24.294], [8.415, 10.284, 24.286], [5.826, 1.534, 23.194], [9.665, 10.286, 22.7], [3.161, 10.281, 24.291], [1.356, 9.863, 18.399], [3.066, 3.305, 20.563], [2.17, 2.901, 18.883], [6.784, 8.778, 18.102], [3.161, 6.781, 24.294], [5.827, 8.536, 23.193], [4.724, 6.771, 20.23], [8.292, 2.092, 20.785], [8.323, 4.661, 20.607], [1.501, 6.678, 20.437], [4.514, 0.439, 16.511], [8.287, 1.576, 17.47], [4.87, 8.236, 14.061], [2.991, 2.447, 11.986], [1.054, 3.418, 15.976], [8.454, 8.622, 20.695], [7.002, 10.48, 19.143], [4.704, 4.19, 17.071], [0.636, 8.376, 21.079], [0.247, 9.468, 15.466], [8.586, 5.474, 17.691], [6.675, 2.205, 14.27]]}, "structure_after_r2SCAN": {"cell_angstrom": [10.5, 10.5, 30.0], "elements": "O Si O O Si Si O O O O O Si O Si O Si O O Si O O O O Si Si O Si O Si O Si O O O Si Si O O Si O O O Si O Si O Si Si Si O O O Si Si O O O Si O O O O O O O Si O O O O O O O O O Hf Hf O O O O O O O O Hf O O O O O O O Hf O O O O O O Hf Hf O O O O Hf O Hf Hf O O O Hf Hf O O O O Hf O O O Hf O Hf O O O Hf Hf Hf O Hf O Hf O Hf Hf Hf Hf O O Hf Tl Tl Cs O Cs O O Cs O Cs Tl Tl", "tags": "100000110010011000101101101111001010101110010001001100001110001000001010212211122222122112221212211112211111122111121221112122222222221111221111111111111111", "positions_angstrom": [[8.2, 7.923, 11.677], [5.124, 1.172, 6.303], [5.323, 3.706, 8.641], [8.865, 1.651, 6.006], [7.66, 2.62, 6.525], [10.136, 1.412, 6.976], [8.012, 1.228, 12.723], [3.986, 0.368, 10.38], [8.237, 4.099, 6.273], [4.528, 6.225, 8.647], [0.288, 8.587, 12.293], [8.641, 9.618, 8.133], [7.549, 8.554, 5.282], [3.261, 1.274, 13.152], [0.08, 0.703, 12.233], [0.167, 6.698, 8.667], [8.772, 8.165, 7.431], [3.753, 8.69, 9.108], [2.936, 10.036, 9.492], [9.89, 0.076, 7.855], [9.906, 4.346, 10.211], [4.866, 0.96, 12.736], [0.75, 8.021, 7.871], [9.784, 7.474, 11.632], [1.09, 9.999, 11.898], [2.434, 0.303, 8.167], [7.265, 8.759, 10.625], [6.279, 9.788, 11.368], [2.317, 3.474, 10.998], [3.327, 4.291, 10.041], [5.025, 7.752, 8.692], [9.002, 6.321, 5.463], [6.101, 1.776, 10.377], [10.246, 2.674, 8.005], [9.319, 1.723, 12.018], [6.013, 2.256, 8.838], [3.04, 1.679, 14.636], [3.163, 4.462, 7.244], [10.276, 2.858, 9.608], [1.445, 4.574, 11.845], [8.37, 9.498, 9.706], [3.552, 1.296, 5.923], [1.809, 5.321, 6.942], [2.417, 10.363, 12.769], [9.44, 5.14, 6.491], [1.423, 5.681, 8.495], [2.34, 0.419, 6.557], [10.32, 4.566, 11.787], [8.935, 7.883, 5.823], [7.305, 10.165, 7.409], [1.598, 9.769, 10.373], [9.746, 3.26, 12.577], [4.047, 4.688, 8.636], [1.264, 8.144, 6.322], [5.156, 1.198, 7.941], [0.493, 4.634, 6.221], [6.268, 7.822, 9.75], [5.344, 0.604, 11.228], [9.27, 1.857, 10.376], [9.471, 5.82, 7.969], [0.996, 1.225, 6.152], [10.416, 8.448, 5.418], [9.826, 6.01, 12.368], [2.024, 6.709, 6.075], [6.22, 2.295, 5.813], [6.49, 9.203, 6.36], [7.465, 2.416, 8.129], [5.609, 8.139, 7.216], [10.263, 7.208, 10.117], [2.268, 9.375, 6.035], [1.317, 2.598, 10.061], [5.518, 10.246, 5.626], [5.33, 4.941, 24.644], [4.119, 8.131, 20.356], [7.814, 10.19, 22.877], [9.289, 3.19, 24.264], [8.962, 6.583, 20.821], [5.495, 9.633, 18.587], [7.189, 8.787, 16.359], [2.565, 3.187, 22.878], [5.332, 8.439, 24.641], [7.812, 3.191, 22.881], [10.537, 3.198, 22.676], [5.333, 1.44, 24.642], [5.187, 6.771, 18.316], [6.7, 4.941, 23.171], [5.29, 10.192, 22.684], [7.709, 6.82, 19.204], [6.843, 5.146, 21.088], [2.565, 6.686, 22.88], [2.89, 1.435, 24.692], [10.584, 1.442, 24.63], [6.771, 1.076, 21.024], [1.451, 4.937, 23.163], [6.618, 8.461, 21.063], [8.144, 8.441, 24.692], [2.889, 4.934, 24.693], [1.543, 1.838, 21.101], [1.6, 4.724, 21.054], [2.256, 7.193, 18.538], [1.984, 1.072, 19.301], [1.454, 8.436, 23.161], [5.286, 6.692, 22.686], [4.045, 5.354, 20.518], [4.022, 8.68, 16.145], [10.665, 6.551, 19.741], [5.26, 10.115, 20.531], [7.839, 3.302, 18.411], [11.09, 8.595, 19.203], [1.455, 1.436, 23.16], [8.145, 1.439, 24.691], [3.807, 0.937, 20.398], [9.734, 8.419, 17.732], [8.875, 0.021, 20.742], [10.689, 3.274, 20.459], [2.89, 8.438, 24.692], [10.986, 2.475, 18.648], [7.814, 6.69, 22.882], [2.567, 10.187, 22.875], [3.924, 8.334, 18.049], [5.509, 3.154, 19.857], [10.702, 0.024, 19.728], [10.583, 4.942, 24.637], [7.442, 3.207, 20.292], [10.585, 8.438, 24.632], [9.29, 6.688, 24.265], [5.285, 3.195, 22.686], [10.537, 6.691, 22.676], [8.143, 4.94, 24.694], [4.035, 3.186, 24.27], [9.291, 10.188, 24.262], [6.702, 1.439, 23.17], [10.54, 10.19, 22.676], [4.037, 10.186, 24.268], [2.286, 9.793, 18.355], [3.779, 3.261, 20.639], [2.961, 2.908, 18.909], [7.794, 8.653, 18.142], [4.037, 6.686, 24.27], [6.703, 8.44, 23.17], [5.642, 6.692, 20.26], [9.136, 2.006, 20.777], [9.174, 4.581, 20.436], [2.357, 6.582, 20.439], [5.559, 0.053, 16.231], [9.032, 1.61, 17.311], [5.911, 7.474, 14.336], [2.976, 2.477, 12.055], [1.674, 3.627, 16.175], [9.322, 8.549, 20.573], [8.082, 10.472, 18.926], [5.266, 4.005, 17.25], [1.559, 8.31, 21.072], [1.214, 9.548, 15.521], [9.249, 5.396, 17.738], [6.75, 2.429, 14.154]]}, "run_times": ["melt and quench of 2 cells with the learned potential PET-MAD, 64 runs (156 atoms): 1,880 to 4,487 s each on 4 vCPUs (AMD EPYC, Intel Xeon).", "r²SCAN relaxation, 124 runs (156 atoms): 123 to 1,184 s each on 16 vCPUs (AMD EPYC, Intel Xeon).", "HSE06 single point, 4 runs (156 atoms): 455 to 1,571 s each on 16 vCPUs (AMD EPYC, Intel Xeon)."]}